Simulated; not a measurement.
{"formula": "SnGe2F8", "space_group": "C2/m", "property": "band gap under pressure", "method": {"name": "r²SCAN+rVV10, from cells of slightly less and more volume with the shape and atoms relaxed, at 0 K", "program": "dft", "known_error": "In our tests of r²SCAN on nine mostly stiff crystals without moments, the gap's dE/d ln V was on average 1.0 eV from the measured one and its dE/dP 7 meV per GPa, though a soft crystal's error per GPa can be many times that."}, "notes": ["Its molecules, chains or layers are only weakly bound to one another, so the modulus, and any slope per GPa, is rough.", "The slopes leave out spin–orbit coupling, which can change them.", "The remaining notes are on the crystal's structure and ground state.", "The gap of a halide in r²SCAN+rVV10 is typically 25 to 35% too narrow, by our tests."], "caution": "Some of these results are doubtful; see the notes after them.", "structure": {"cell": {"a": 9.178, "b": 7.176, "c": 5.093, "beta": 104.31}, "sites": [["Sn", "2a", 0, 0, 0], ["Ge", "4i", 0.3565, 0, 0.7203], ["F", "4i", 0.1292, 0, 0.738], ["F", "4i", 0.3864, 0, 0.0905], ["F", "8j", 0.1273, 0.1941, 0.218]], "relaxed_in": "r²SCAN+rVV10", "starting_structure": "a calculated one from the Alexandria database"}, "values": {"gap_slope_with_pressure_meV_per_GPa": -61.4, "gap_slope_with_log_volume_eV": 1.49, "least_direct_gap_slope_with_log_volume_eV": 1.49, "hydrostatic_bulk_modulus_GPa": 24.2}, "ground_state": {"method": "r²SCAN+rVV10", "program": "dft", "energy_above_hull_meV_per_atom": 88, "band_gap_eV": 3.84, "band_gap_with_spin_orbit_eV": 3.84, "magnetic_order": "none"}, "notes_on_the_results": {"notes": ["With 2% less and more volume (steps of 0.02 in ln V), and the shape and atoms relaxed, the pressure changes by +0.53 and −0.44 GPa, which is a bulk modulus of 24.2 GPa. Each 1% of volume changes a by 0.32%, b by 0.13% and c by 0.56%, and the angles too.", "The r²SCAN+rVV10 gap changes by −32 meV when squeezed and by +27 meV when stretched, so dE/d ln V is 1.49 eV and dE/dP is −61.4 meV per GPa.", "The least direct gap changes by −30 meV when squeezed and by +30 meV when stretched, so its dE/d ln V is 1.49 eV and its dE/dP is −61.4 meV per GPa.", "In this method a strain lowers the structure's energy, so it is mechanically unstable, and these results are for it with its symmetry kept."]}, "run_times": {"this_property": ["r²SCAN+rVV10 relaxation in a fixed cell, 9 runs (11 atoms, 256 k-points): from 8 s (1 step) to 27 s (7 steps) on 16 vCPUs, summing to 2.0 min.", "r²SCAN+rVV10 single point with band energies, 3 runs (11 atoms, 60 k-points, bands at 70 k-points): 5 to 7 s each on 16 vCPUs (AMD EPYC), summing to 18 s.", "Together these used 37 vCPU-minutes."]}}